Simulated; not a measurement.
{"material": "amorphous SiO₂/largely crystalline HfO₂ with an oxide layer of 75% Sn and 25% Al", "family": "dipole layers between amorphous silica and largely crystalline hafnia", "design": {"dopant": "Sn", "codopant": "Al", "share": 25}, "added_cations_1e14_per_cm2": {"Al": 1.81, "Sn": 5.44}, "method": "Learned potentials made this structure. NEP89 quenched the two films, and PET-MAD relaxed them, and then, with every mass set to 25 u, melted the middle of the stack at 5000 K, held it at 3200 K for 4.5 ps, cooled it to 1400 K in 9 ps and then to 100 K, and relaxed it. r²SCAN at 500 eV (PAW, Γ point, dipole correction) then relaxed it for up to 12 steps, towards 0.12 eV/Å. Atoms tagged 0 stayed where the potentials put them, and those tagged 2 moved as one body. The undoped stacks' and crystalline oxides' values were calculated beforehand in the DFT code, with the same PAW files. A threshold shift is the vacuum step of a blank, which is the same stack with a layer of HfO₂, less this stack's.", "check_against_measurements": "This method missed its check: for six elements, differences between mean shifts were 0.32 V off, where 0.25 was allowed and predicting no change gives 0.44. That supports a large change's direction, and not its size. The other quantities are unchecked. Measured with Al alone, in other stacks: +40 mV for each 10¹⁴/cm² (Suarez-Segovia et al., IEEE Electron Device Letters), and +0.12 V for 0.56 nm of its oxide (Zheng et al., IEEE Transactions on Electron Devices, 2022). No measured shift was compared for Sn.", "limits": "There is no silicon channel, gate metal or fixed charge, and the layer was put at the interface by hand. The potentials have no explicit long-range electrostatics. PET-MAD's energies favour large dipoles more than r²SCAN's do, so it probably exaggerates differences between layers. The slab's free faces can set its gap. The melt's height is fixed by an assumed volume for each oxide, which the added thickness mostly repeats.", "note": "This is one small glass. Its step scatters from glass to glass by 0.6 to 1.2 V, depending on the layer, so only the mean of many is a prediction. A state's shares are as the DFT code divides it among the atoms, and another division would give other shares.", "zero_of_the_shifts": "The blank only adds HfO₂ to HfO₂, which should shift nothing, yet its vacuum step lies 0.26 ± 0.05 V from that of the stack with no layer, for an unknown cause. So the zero of these shifts is unsure by about that much, and those from the blank were mostly more negative than the measured ones.", "threshold_shift_of_all_cells_V": {"mean": 0.015, "standard_error": 0.067, "cells": 117, "mean_from_the_stack_with_no_layer": 0.282}, "r2SCAN": {"vacuum_step_hafnia_less_silica_eV": -2.113, "slab_gap_eV": 3.473, "highest_filled_state_shares": {"Si": 0.01, "O": 0.96, "Hf": 0.02, "Sn": 0.01, "Al": 0.0}, "lowest_empty_state_shares": {"Si": 0.03, "O": 0.57, "Hf": 0.1, "Sn": 0.29, "Al": 0.0}, "threshold_shift_V": -0.029, "largest_force_left_eV_per_angstrom": 0.093, "dopants": {"Al": {"effective_coordination_number": 3.78, "oxygen_bond_angstrom": 1.762, "share_of_its_oxygens_on_Si": 0.88, "share_of_its_oxygens_on_Hf": 0.38}, "Sn": {"effective_coordination_number": 4.65, "oxygen_bond_angstrom": 1.998, "share_of_its_oxygens_on_Si": 0.45, "share_of_its_oxygens_on_Hf": 0.59}}, "Si_O_Si_bridges": 37, "oxygens_on_one_Si": 22, "O_O_bonds": 0}, "structure_from_the_learned_potentials": {"cell_angstrom": [10.5, 10.5, 29.0], "elements": "Si Si O O O Si O Si Si O O Si O O Si O O O O O O Si O O Si Si Si Si O O O Si O O O O Si O Si O O O O O Si O O O Si O O Si O Si O O Si O O O Si O Si O O O O O Si O Si O Hf O Hf O O O O O O O O O Hf Hf Hf Hf O O O O O O O Hf Hf Hf O O O O O Hf Hf O O O O Hf O Hf O O O Hf O Hf Hf O Hf O O Hf O O O O Hf Hf Hf O Hf O O O O O Hf O Hf O O O O O O O O Sn Sn Al O O O O Sn O O O O Al O Sn Sn Sn O", "tags": "11010011101110000100101101000010011000100000001101111100010111110011101111111111112121212122211211222122222122221212212212121221212111212111122211111111111111111111111", "positions_angstrom": [[9.5, 0.31, 15.127], [5.688, 7.499, 9.46], [6.332, 1.3, 5.145], [4.299, 4.007, 12.177], [5.314, 8.679, 8.352], [4.929, 1.329, 5.998], [4.758, 1.426, 11.692], [7.819, 4.029, 10.538], [0.309, 2.916, 15.543], [9.841, 3.925, 6.872], [6.383, 3.271, 10.663], [10.236, 3.847, 12.476], [1.008, 3.49, 11.543], [1.359, 10.039, 5.391], [8.41, 9.022, 7.339], [3.289, 8.158, 5.572], [5.456, 6.79, 6.368], [1.805, 8.507, 13.59], [3.045, 9.826, 7.584], [9.927, 9.384, 6.91], [4.423, 6.588, 9.958], [8.284, 3.799, 7.334], [2.807, 2.302, 10.106], [0.1, 3.12, 13.922], [10.483, 0.13, 6.037], [5.604, 9.158, 14.929], [7.74, 1.018, 5.919], [6.879, 6.454, 7.063], [4.402, 2.863, 6.079], [0.426, 1.409, 6.907], [10.399, 0.134, 13.824], [3.821, 6.833, 6.351], [3.861, 0.31, 5.308], [6.458, 8.462, 16.119], [2.062, 5.496, 14.067], [8.003, 7.577, 6.734], [0.567, 2.962, 7.298], [3.082, 6.84, 7.829], [1.638, 3.445, 10.061], [7.867, 2.301, 6.906], [8.279, 9.181, 8.931], [9.19, 0.723, 5.166], [6.716, 6.516, 8.682], [3.444, 5.372, 5.724], [4.472, 10.071, 8.358], [1.948, 3.514, 6.724], [6.509, 2.442, 13.099], [4.0, 10.422, 9.861], [2.856, 9.693, 5.954], [7.806, 4.992, 15.431], [8.948, 3.342, 11.553], [3.378, 5.748, 9.016], [6.476, 8.251, 10.654], [6.346, 4.373, 15.68], [8.104, 3.951, 8.925], [0.556, 2.949, 8.916], [3.469, 4.04, 6.674], [7.914, 0.615, 14.679], [7.447, 10.14, 6.701], [4.229, 8.347, 14.789], [5.441, 2.911, 11.926], [2.291, 0.416, 11.94], [2.672, 8.709, 14.918], [7.872, 7.338, 14.046], [3.98, 4.497, 8.179], [5.157, 0.792, 7.532], [2.165, 4.998, 9.797], [7.772, 0.028, 11.164], [3.372, 0.996, 10.907], [7.414, 4.981, 6.638], [7.922, 9.036, 10.509], [9.033, 8.185, 11.308], [7.576, 1.409, 19.599], [1.812, 2.468, 16.118], [9.623, 9.242, 18.145], [2.409, 7.56, 20.09], [0.952, 5.034, 18.856], [9.816, 1.693, 15.947], [7.134, 0.466, 17.664], [2.698, 5.082, 16.684], [6.352, 2.776, 15.976], [3.763, 4.778, 19.154], [2.394, 9.551, 23.847], [8.476, 5.799, 17.907], [2.392, 2.867, 22.321], [4.023, 1.126, 19.654], [5.891, 8.116, 22.327], [7.781, 6.667, 19.646], [4.142, 6.713, 21.841], [3.882, 2.516, 14.563], [9.394, 9.547, 23.851], [7.642, 9.235, 22.034], [2.391, 1.491, 23.794], [9.314, 5.342, 20.184], [0.002, 4.279, 16.385], [4.144, 0.202, 23.418], [5.922, 9.189, 18.264], [2.28, 3.734, 18.065], [2.392, 6.742, 23.796], [0.642, 9.234, 22.031], [0.645, 6.714, 21.84], [5.986, 7.936, 20.112], [0.642, 3.985, 22.028], [5.892, 2.868, 22.321], [7.643, 0.2, 23.42], [2.39, 4.3, 23.848], [7.641, 6.715, 21.84], [5.71, 2.566, 20.133], [4.141, 1.464, 21.837], [7.643, 5.451, 23.42], [0.645, 1.463, 21.835], [9.393, 2.867, 22.321], [9.424, 7.977, 20.198], [5.894, 4.296, 23.85], [5.837, 0.075, 19.76], [4.142, 5.451, 23.422], [7.644, 1.463, 21.836], [8.13, 6.865, 15.973], [0.643, 5.45, 23.419], [9.393, 6.738, 23.794], [0.636, 1.218, 19.692], [4.143, 3.985, 22.033], [2.471, 10.351, 19.991], [9.393, 8.117, 22.325], [0.596, 7.852, 18.268], [4.146, 9.237, 22.03], [9.392, 1.487, 23.79], [9.372, 2.586, 20.207], [2.394, 8.118, 22.324], [4.352, 6.586, 19.754], [0.643, 0.202, 23.417], [3.904, 10.393, 17.806], [3.543, 1.344, 16.024], [5.726, 5.043, 17.043], [5.892, 9.545, 23.855], [4.059, 2.454, 17.876], [9.393, 4.298, 23.848], [0.876, 10.374, 18.094], [2.4, 8.975, 18.402], [2.408, 2.482, 20.068], [9.479, 4.072, 18.574], [5.894, 1.485, 23.788], [7.643, 3.985, 22.031], [5.89, 6.736, 23.796], [5.36, 0.229, 15.524], [6.14, 5.454, 19.789], [7.759, 8.233, 18.209], [4.257, 7.918, 18.247], [2.522, 10.393, 14.983], [6.917, 0.556, 12.821], [0.469, 6.624, 19.851], [1.494, 10.212, 13.294], [0.498, 2.625, 18.326], [10.049, 5.417, 12.784], [9.235, 0.172, 19.513], [10.044, 6.966, 15.761], [1.233, 6.05, 15.816], [2.134, 8.003, 16.269], [7.63, 5.54, 11.08], [9.395, 9.619, 16.204], [6.112, 9.402, 13.416], [6.844, 1.145, 16.061], [5.426, 4.974, 14.498], [5.628, 3.898, 18.61], [8.566, 6.628, 12.412], [3.644, 4.386, 14.016], [7.607, 3.114, 18.457]]}, "structure_after_r2SCAN": {"cell_angstrom": [10.5, 10.5, 29.0], "elements": "Si Si O O O Si O Si Si O O Si O O Si O O O O O O Si O O Si Si Si Si O O O Si O O O O Si O Si O O O O O Si O O O Si O O Si O Si O O Si O O O Si O Si O O O O O Si O Si O Hf O Hf O O O O O O O O O Hf Hf Hf Hf O O O O O O O Hf Hf Hf O O O O O Hf Hf O O O O Hf O Hf O O O Hf O Hf Hf O Hf O O Hf O O O O Hf Hf Hf O Hf O O O O O Hf O Hf O O O O O O O O Sn Sn Al O O O O Sn O O O O Al O Sn Sn Sn O", "tags": "11010011101110000100101101000010011000100000001101111100010111110011101111111111112121212122211211222122222122221212212212121221212111212111122211111111111111111111111", "positions_angstrom": [[9.297, 0.344, 14.88], [5.686, 7.496, 9.455], [6.332, 1.3, 5.145], [4.138, 4.095, 11.99], [5.314, 8.679, 8.352], [4.929, 1.329, 5.998], [4.703, 1.479, 11.66], [7.723, 4.04, 10.491], [0.149, 2.89, 15.384], [9.841, 3.925, 6.872], [6.273, 3.299, 10.553], [10.133, 3.894, 12.367], [0.949, 3.551, 11.492], [1.359, 10.039, 5.391], [8.41, 9.022, 7.339], [3.289, 8.158, 5.572], [5.456, 6.79, 6.368], [1.572, 8.538, 13.322], [3.045, 9.826, 7.584], [9.927, 9.384, 6.91], [4.426, 6.584, 9.958], [8.284, 3.799, 7.334], [2.816, 2.367, 10.062], [-0.02, 3.15, 13.792], [10.483, 0.13, 6.037], [5.428, 9.189, 14.624], [7.74, 1.018, 5.919], [6.879, 6.454, 7.063], [4.402, 2.863, 6.079], [0.426, 1.409, 6.907], [10.211, 0.209, 13.587], [3.821, 6.833, 6.351], [3.861, 0.31, 5.308], [6.218, 8.505, 15.864], [1.894, 5.649, 13.8], [8.003, 7.577, 6.734], [0.567, 2.962, 7.298], [3.082, 6.84, 7.829], [1.623, 3.487, 10.033], [7.867, 2.301, 6.906], [8.279, 9.181, 8.931], [9.19, 0.723, 5.166], [6.716, 6.516, 8.682], [3.444, 5.372, 5.724], [4.472, 10.071, 8.358], [1.948, 3.514, 6.724], [6.386, 2.593, 13.005], [4.004, 10.444, 9.852], [2.856, 9.693, 5.954], [7.65, 4.959, 15.13], [8.852, 3.346, 11.486], [3.38, 5.755, 9.01], [6.472, 8.25, 10.649], [6.178, 4.392, 15.412], [8.104, 3.951, 8.925], [0.556, 2.949, 8.916], [3.469, 4.04, 6.674], [7.727, 0.687, 14.442], [7.447, 10.14, 6.701], [4.056, 8.38, 14.427], [5.316, 3.032, 11.825], [2.2, 0.465, 11.807], [2.499, 8.711, 14.609], [7.614, 7.365, 13.893], [3.98, 4.497, 8.179], [5.157, 0.792, 7.532], [2.136, 5.034, 9.764], [7.698, 0.108, 11.059], [3.326, 1.034, 10.835], [7.414, 4.981, 6.638], [7.888, 9.087, 10.491], [9.0, 8.259, 11.32], [7.432, 1.336, 19.294], [1.647, 2.417, 15.915], [9.497, 9.161, 17.82], [2.274, 7.5, 19.789], [0.845, 4.956, 18.637], [9.621, 1.692, 15.754], [6.934, 0.45, 17.373], [2.507, 5.044, 16.352], [6.097, 2.803, 15.793], [3.644, 4.73, 18.813], [2.26, 9.47, 23.534], [8.317, 5.699, 17.64], [2.258, 2.786, 22.008], [3.892, 1.07, 19.351], [5.758, 8.035, 22.014], [7.633, 6.592, 19.344], [4.008, 6.632, 21.528], [3.643, 2.58, 14.285], [9.26, 9.466, 23.538], [7.508, 9.154, 21.721], [2.258, 1.41, 23.48], [9.187, 5.286, 19.906], [-0.148, 4.254, 16.23], [4.011, 0.121, 23.105], [5.764, 9.136, 17.957], [2.127, 3.693, 17.771], [2.259, 6.661, 23.483], [0.509, 9.154, 21.718], [0.511, 6.633, 21.527], [5.862, 7.864, 19.792], [0.508, 3.904, 21.715], [5.759, 2.787, 22.008], [7.51, 0.12, 23.106], [2.256, 4.219, 23.534], [7.507, 6.634, 21.527], [5.572, 2.509, 19.812], [4.008, 1.383, 21.524], [7.509, 5.37, 23.107], [0.511, 1.382, 21.522], [9.259, 2.786, 22.008], [9.289, 7.92, 19.875], [5.76, 4.215, 23.537], [5.697, 0.008, 19.48], [4.008, 5.37, 23.109], [7.51, 1.382, 21.523], [7.895, 6.834, 15.787], [0.509, 5.37, 23.106], [9.259, 6.657, 23.481], [0.495, 1.133, 19.391], [4.009, 3.904, 21.72], [2.336, 10.291, 19.684], [9.259, 8.036, 22.012], [0.48, 7.751, 17.946], [4.012, 9.156, 21.717], [9.259, 1.406, 23.476], [9.232, 2.501, 19.911], [2.26, 8.037, 22.011], [4.222, 6.519, 19.448], [0.51, 0.121, 23.104], [3.786, 10.338, 17.512], [3.402, 1.36, 15.722], [5.65, 5.112, 16.796], [5.758, 9.464, 23.542], [3.915, 2.416, 17.578], [9.26, 4.217, 23.535], [0.731, 10.286, 17.797], [2.276, 8.914, 18.099], [2.281, 2.418, 19.768], [9.346, 4.004, 18.312], [5.76, 1.404, 23.475], [7.51, 3.904, 21.718], [5.756, 6.656, 23.483], [5.18, 0.275, 15.196], [6.004, 5.374, 19.506], [7.62, 8.131, 17.846], [4.113, 7.854, 17.948], [2.353, 10.391, 14.727], [6.682, 0.689, 12.598], [0.33, 6.571, 19.549], [1.297, 10.254, 13.08], [0.365, 2.551, 18.063], [9.928, 5.462, 12.679], [9.081, 0.098, 19.168], [9.818, 6.967, 15.567], [1.032, 6.086, 15.559], [1.994, 7.986, 15.966], [7.484, 5.533, 11.056], [9.2, 9.619, 15.914], [5.99, 9.465, 13.144], [6.645, 1.177, 15.803], [5.225, 5.026, 14.284], [5.509, 3.842, 18.279], [8.437, 6.668, 12.319], [3.43, 4.477, 13.818], [7.478, 3.052, 18.167]]}, "run_times": ["melt and quench of 2 cells with the learned potential PET-MAD, 64 runs (167 atoms): 3,048 to 6,376 s each on 4 vCPUs (AMD EPYC, Intel Xeon).", "r²SCAN relaxation, 128 runs (167 atoms): 121 to 1,069 s each on 16 vCPUs (AMD EPYC, Intel Xeon).", "HSE06 single point, 2 runs (167 atoms): 649 to 962 s each on 16 vCPUs (Intel Xeon)."]}